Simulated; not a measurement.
{"formula": "Y2Al3", "space_group": "Cmce", "property": "orbital make-up of the electronic states", "method": {"name": "r²SCAN, with Löwdin's projections of the states", "program": "our DFT code", "known_error": "In our tests on 61 crystals, our DFT code and VASP agreed within 0.05 eV on a centre and 1 point on a share nine times in ten, but another choice of orbitals often changes a share by 10 to 60% of itself, and typically moves a centre by 0.1 eV, or by 0.3 for an early metal's d and 0.7 for a metal's p."}, "notes": ["Our DFT code projects the states on free atoms' orbitals, made orthogonal by Löwdin's method, and our own script averages over energy, so counts and shares are approximate.", "A shell's centre is the mean energy of the middle 80% of its filled states, over all its element's atoms, and its marks are the means around their 10% and 90% points. Its count includes its share of the bonds, so a formally empty shell has one too.", "Energies are from the Fermi level, and states are counted down to −17 eV. A shell may have gaps between its marks, so its centre is a mean and needn't be a level. Weight in a distant band can pull a mark far out, and the centre too.", "Densities of states are of both spins, and are converged to about 5%, except beside narrow peaks and in dips. Those at the Fermi level are averaged over about 0.1 eV, so beside a steep edge they take in its tail.", "The rest of the states lies in shells that aren't named, such as most elements' outer s, or in no orbital, as between the atoms. Most metals' empty p shells aren't projected on, so their neighbours' counts and shares take in part of that weight.", "The d shell of Y is wide enough to take in part of the neighbours' states, so its weight in the filled states and at the Fermi level can be too high."], "caution": "The crystal's structure or ground state is in some doubt; see the notes after the results.", "values": {"filled_shells": {"Y 4d": {"electrons_per_atom": 2.0, "centre_eV": -1.55, "lower_mark_eV": -4.9, "upper_mark_eV": -0.2}, "Al 3p": {"electrons_per_atom": 2.4, "centre_eV": -2.58, "lower_mark_eV": -6.2, "upper_mark_eV": -0.6}}, "states_at_the_fermi_level_per_eV_per_atom": 0.7, "mean_states_per_eV_per_atom_in_ranges_from_the_fermi_level": {"−1.5 to 0 eV": 0.67, "−0.3 to 0 eV": 0.71, "0 to 0.3 eV": 0.74, "0 to 1.5 eV": 0.5}, "shares_at_the_fermi_level_percent": {"Y 4d": 61, "Al 3p": 29, "the rest": 9}, "states_at_the_fermi_level_per_eV_per_atom_of_its_element": {"Y 4d": 1.07, "Al 3p": 0.35}}, "structure": {"cell": {"a": 5.61, "b": 10.265, "c": 7.901}, "sites": [["Y", "8f", 0, 0.1564, 0.402], ["Al", "4a", 0, 0, 0], ["Al", "8e", 0.25, 0.3992, 0.25]], "relaxed_in": "r²SCAN", "starting_structure": "a calculated one from the Alexandria database"}, "ground_state": {"method": "r²SCAN", "program": "our DFT code", "energy_above_hull_meV_per_atom": 59, "magnetic_order": "none"}, "notes_on_the_results": {"notes": ["Within 1.5 eV of the Fermi level the density of states, per eV and atom and averaged over about 0.1 eV, is highest (0.76) at −0.65 eV. It stays above half of that from −2.78 to +0.97 eV, which reaches beyond those 1.5 eV. Within 1.5 eV of the Fermi level it is lowest (0.21) at +1.10 eV.", "The remaining notes are on the crystal's structure and ground state.", "Another structure of this formula, one from Alexandria in space group Fdd2, lies 14 meV per atom below the crystal."]}, "run_times": {"this_property": ["Our DFT code, r²SCAN single point with density of states (10 atoms, 245 k-points, 1,764-point k-mesh for the density of states): 13 s on 16 vCPUs (AMD EPYC)."]}}